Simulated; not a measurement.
{"formula": "Sr3Ta6Si4O26", "space_group": "P-62m", "property": "Seebeck coefficient against doping and temperature", "of": {"carriers": "electrons"}, "method": {"name": "Boltzmann equation at a constant relaxation time, on r²SCAN's bands with spin–orbit coupling", "program": "The DFT code and BoltzTraP2 26.3.1", "known_error": "In our only tests with gaps over 1 eV in r²SCAN, on three oxides and TiCoSb, whose gaps reach 2.2 eV, it fell short of all 14 measured coefficients, typically by a third."}, "notes": ["BoltzTraP2 interpolated the bands from 134 k-points that symmetry leaves distinct, and misses further points near the edges by about 1 meV.", "Each mass is that of one parabolic band with as many electrons and the same conductivity or Seebeck coefficient.", "While one sign of carrier conducts, the coefficient depends on how the relaxation time changes with energy, and not on its length. The second set of values has scattering in proportion to the density of states, which in doped crystals missed measurements by more, nearly always falling short, and sometimes had the wrong sign.", "The highest power factor is sought among the dopings of 10¹⁷ to 10²¹ per cm³ that give the coefficient the carriers' own sign, and leave the Fermi level within 0.5 eV of the gap.", "Doping only moves the Fermi level in the static crystal's bands, which is crude at 10²¹ per cm³. Phonon drag and polarons are left out, and whether the crystal can be so doped or so heated isn't calculated.", "The remaining notes are on the crystal's structure and ground state.", "In a wide-gap oxide of Ti, V, Nb, Ta, Mo or W, the gap in r²SCAN is typically 0 to 15% below the measured edge of absorption, by our tests."], "caution": "Some of these results are doubtful; see the notes after them.", "structure": {"cell": {"a": 8.932, "c": 7.633}, "sites": [["Sr", "3f", 0.3993, 0, 0], ["Ta", "6i", 0.7616, 0, 0.255], ["Si", "4h", "1/3", "2/3", 0.2891], ["O", "2d", "1/3", "2/3", 0.5], ["O", "3f", 0.7848, 0, 0], ["O", "3g", 0.713, 0, 0.5], ["O", "6i", 0.187, 0, 0.2713], ["O", "12l", 0.1774, 0.6868, 0.2061]], "relaxed_in": "r²SCAN", "starting_structure": "a measured one from the Crystallography Open Database"}, "values": {"net_doping_per_cm3": [1e+18, 1e+19, 1e+20, 1e+21], "seebeck_coefficient_microvolt_per_K": {"300 K": [-639, -441, -242, -40], "600 K": [-684, -486, -286, -91], "900 K": [-717, -518, -320, -127]}, "seebeck_coefficient_with_scattering_by_density_of_states_microvolt_per_K": {"300 K": [-652, -454, -264, -44], "600 K": [-699, -500, -300, -73], "900 K": [-714, -516, -316, -103]}, "seebeck_coefficient_by_axis_microvolt_per_K": {"a": {"300 K": [-559, -361, -160, 7], "600 K": [-604, -405, -205, -15], "900 K": [-637, -440, -241, -65]}, "c": {"300 K": [-641, -443, -244, -40], "600 K": [-685, -487, -287, -91], "900 K": [-718, -519, -320, -127]}}, "conductivity_over_relaxation_time_1e18_per_ohm_m_s": {"300 K": [0.023, 0.23, 2.3, 22], "600 K": [0.023, 0.23, 2.3, 22], "900 K": [0.022, 0.22, 2.2, 21]}, "conductivity_over_relaxation_time_by_axis_1e18_per_ohm_m_s": {"a": {"300 K": [0.00094, 0.0092, 0.078, 0.16], "600 K": [0.00048, 0.0047, 0.043, 0.16], "900 K": [0.00032, 0.0031, 0.029, 0.15]}, "c": {"300 K": [0.068, 0.68, 6.8, 66], "600 K": [0.067, 0.67, 6.7, 65], "900 K": [0.065, 0.65, 6.5, 63]}}, "fermi_level_above_the_conduction_band_bottom_eV": {"300 K": [-0.13, -0.07, -0.01, 0.14], "600 K": [-0.31, -0.19, -0.06, 0.13], "900 K": [-0.49, -0.31, -0.13, 0.12]}, "conductivity_mass_in_electron_masses": {"300 K": [1.2, 1.2, 1.2, 1.3], "600 K": [1.2, 1.2, 1.2, 1.3], "900 K": [1.3, 1.3, 1.3, 1.3]}, "seebeck_mass_in_electron_masses": {"300 K": [3.1, 3.1, 2.9, 1.3], "600 K": [2.2, 2.2, 2.1, 1.6], "900 K": [1.9, 1.9, 1.8, 1.6]}, "highest_power_factor_over_relaxation_time_1e10_W_per_m_K2_s": {"300 K": 15, "600 K": 24, "900 K": 36}, "doping_at_that_power_factor_per_cm3": {"300 K": 2e+20, "600 K": 3e+20, "900 K": 6e+20}, "seebeck_coefficient_at_that_power_factor_microvolt_per_K": {"300 K": -178, "600 K": -178, "900 K": -172}, "gap_of_these_bands_eV": 3.69}, "ground_state": {"method": "r²SCAN", "program": "dft", "energy_above_hull_meV_per_atom": 5, "magnetic_order": "none"}, "notes_on_the_results": {"notes": ["The bands have a gap of 3.69 eV, against a gap of 3.73 eV without spin–orbit coupling.", "Within 0.3 eV of their bottom, the conduction bands have minima at Γ (one valley) and at Γ (one valley, 0.23 eV higher).", "The values without an axis are for grains of all orientations side by side. It can conduct under 5% as well in the plane of a and b as it does at best, so the coefficient there is of little use."]}, "run_times": {"this_property": ["r²SCAN+SOC single point with band energies, 3 runs (39 atoms, 3×3×3 k-mesh): from 66 s (bands at 15 k-points) to 2.9 min (bands at 69 k-points) on 16 vCPUs (Intel Xeon), summing to 6.9 min.", "BoltzTraP2, band interpolation and Boltzmann transport (39 atoms, 58 bands, 134 irreducible k-points): 9 s on 4 vCPUs (AMD EPYC).", "BoltzTraP2, band interpolation and search for valleys (39 atoms, 58 bands, 134 irreducible k-points): 3 s on 4 vCPUs (AMD EPYC).", "Together these used 1.9 vCPU-hours."]}}